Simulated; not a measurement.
{"formula": "Fr2Sr2BiSb", "space_group": "P4mm", "property": "Mössbauer parameters", "of": {"nucleus": "121Sb"}, "method": {"name": "r²SCAN+rVV10", "program": "dft", "known_error": "In our tests its isomer shifts missed 16 measured ones by 0.5 mm/s on average, and its quadrupole couplings missed 83 measured ones of various elements, three of them Sb's, by 10% in the median."}, "notes": ["The parameters are for atoms at rest. Velocities are for the γ ray of 37.13 keV. The coupling is eQVzz, for the ground level's tabulated quadrupole moment Q of −543 mb (Stone, IAEA, INDC(NDS)-0833, 2021).", "The isomer shift is against InSb, from the density at the nucleus by a straight line that is fitted to the measured shifts of 16 sites. In our tests that line put InSb itself at +0.47 mm/s, and not at zero. How well it ranks similar crystals hasn't been tested.", "Spin–orbit coupling is left out, which can move the gradients at and beside Bi and Sb. In our tests it moved some heavy elements' by next to nothing, and Bi's in Bi₂Se₃ by over half.", "The remaining notes are on the crystal's structure and ground state.", "Nearly all the compounds of Fr from which the hull is built are copies of like elements' compounds, so a missing competing phase is likelier than usual.", "Without spin–orbit coupling, the gap in r²SCAN+rVV10 of a compound of Pb, Bi or Po can be far wider than the real one, as it is in PbTe and Bi₂Te₃.", "With spin–orbit coupling a gap in r²SCAN+rVV10 is usually too narrow, so it needn't be nearer the real one than the gap without."], "structure": {"cell": {"a": 5.721, "c": 8.979}, "sites": [["Fr", "1a", 0, 0, 0], ["Fr", "1b", 0.5, 0.5, 0.26], ["Sr", "2c", 0.5, 0, 0.6347], ["Bi", "1a", 0, 0, 0.4354], ["Sb", "1b", 0.5, 0.5, 0.8233]], "relaxed_in": "r²SCAN+rVV10", "starting_structure": "a guess, made by putting other elements into another crystal's structure, with its cell estimated from like compounds, by learned potentials and a fit to DFT's volumes"}, "values": {"sites": {"Sb": {"isomer_shift_mm_per_s": 1.12, "quadrupole_coupling_mm_per_s": -1.6, "Vzz_1e21_V_per_m2": 3.66, "asymmetry": 0, "Vzz_axis": "along c"}}}, "ground_state": {"method": "r²SCAN+rVV10", "program": "dft", "energy_above_hull_meV_per_atom": 1, "magnetic_order": "none"}, "notes_on_the_results": {"notes": ["By Löwdin's projections, Sb's valence shell holds 1.59 s and 4.31 p electrons, of which the p orbital along the axis of Vzz holds 1.42 electrons, and the two across it 1.44 each on average. These counts move charge from anions to cations, so they compare only between sites with like neighbours, and to about 0.03 electron. In our tests an imbalance of under 0.2 electron followed the gradient poorly. In a few test crystals an s electron was worth about −19 mm/s of shift, and a p electron +1."]}, "run_times": {"this_property": ["r²SCAN+rVV10 single point with electric field gradients (6 atoms, 150 k-points): 37 s on 4 vCPUs (Intel Xeon).", "r²SCAN+rVV10 single point (6 atoms, 150 k-points): 56 s on 4 vCPUs (Intel Xeon).", "Together these used 6.2 vCPU-minutes."]}}